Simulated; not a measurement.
{"formula": "GdNiO3", "space_group": "Pnma", "property": "pair of antisites", "of": {"defect": "Gd and Ni on each other's sites", "charge": 0}, "method": {"name": "r²SCAN+U (U = 2.4 eV on Ni) supercell, relaxed in a fixed cell", "program": "dft", "known_error": "It wasn't checked against measurement; in seven tests a larger cell changed it by up to 0.34 eV, and may change it by more where the two atoms aren't neighbours or leave their sites."}, "notes": ["Two nearby atoms of unlike elements, from among Gd and Ni, were exchanged in a ferromagnetic supercell of 80 atoms that repeats every 10.5 Å, and all atoms were relaxed in the fixed cell.", "The remaining notes are on the crystal's structure and ground state.", "r²SCAN+U can choose the wrong magnetic order, or give one to a crystal that really has none."], "caution": "Some of these results are doubtful; see the notes after them.", "structure": {"cell": {"a": 5.493, "b": 7.51, "c": 5.261}, "sites": [["Gd", "4c", 0.064, 0.25, 0.4844], ["Ni", "4a", 0, 0, 0], ["O", "4c", 0.4779, 0.25, 0.5901], ["O", "8d", 0.2017, 0.5467, 0.7018]], "relaxed_in": "r²SCAN+U (U = 2.4 eV on Ni)", "starting_structure": "a calculated one from the Materials Project"}, "values": {"energy_to_exchange_two_nearby_atoms_eV": 3.5}, "ground_state": {"method": "r²SCAN+U", "program": "dft", "energy_above_hull_meV_per_atom": 0, "magnetic_order": "ferromagnetic", "kind_of_order_is_decided_in_this_method": false}, "notes_on_the_results": {"notes": ["The cheapest pair is Gd–Ni (3.04 Å), whose exchange takes 3.50 eV.", "The mean distance to the atoms that were nearest to each site goes from 2.38 to 2.40 Å with Ni on Gd's site (6 O, which end at 2.02 to 3.24 Å) and from 1.96 to 2.18 Å with Gd on Ni's site (6 O). The distances that shorten by 0.4 Å or more, to under 3.6 Å, are 1 Gd–Ni from 3.82 to 3.34 Å, 1 Ni–O from 2.62 to 2.12 Å, 1 Ni–Ni from 3.32 to 2.85 Å and 1 Ni–O from 3.41 to 3.00 Å.", "The exchanged atoms' moments: Ni −1.7 μB, against +1.2 on its own site; Gd +6.7 μB, against +6.9 on its own site. Each is counted in a sphere whose size follows the atom's shortest bond, so part of a change can come from that. It changes the crystal's net moment by −4.00 μB.", "With a U, electrons can settle in several states. Those beside the swap weren't fully searched, and no start moved an electron between atoms, so a lower state may have been missed.", "The swap is set against the supercell relaxed without it, which lies 0.15 eV under the undistorted crystal. A learned potential (PET-OMat) gave DFT its first guesses, and found no other low minimum by pushing the atoms around this pair, leaving aside any in which it goes back. Also relaxed: Gd–Ni (3.32 Å), 0.09 eV higher; Gd–Ni (3.18 Å), 0.15 eV higher. Part of that comparison is only on the relaxation's coarser k-points.", "The remaining notes are on the crystal's structure and ground state.", "Learned potentials relaxed some other structures of this formula and put them higher, and DFT didn't calculate them, so one may still be lower.", "The magnetic order is undecided, since the lowest states are too close to rank with confidence.", "The crystal comes out as a metal with its U, which suits insulators: a U favours moments, and an order of charges or orbitals that would open a gap can be missed."]}, "run_times": {"this_property": ["The learned potential PET-OMat, relaxations of a supercell with an antisite pair (80 atoms, 3 defect positions): 51 s on 16 vCPUs (AMD EPYC).", "r²SCAN+U relaxation in a fixed cell, 5 runs (80 atoms, 3×3×3 k-mesh, spin-polarised): from 7.1 min (4 steps) to 12 min (9 steps) on 16 vCPUs (AMD EPYC), summing to 42 min.", "r²SCAN+U single point, 7 runs (spin-polarised): from 43 s (20 atoms, 768 k-points) to 5.8 min (80 atoms, 3×3×3 k-mesh) on 16 vCPUs (AMD EPYC), summing to 28 min.", "r²SCAN+U single point (20 atoms, 108 k-points, spin-polarised): 39 s on 4 vCPUs (AMD EPYC).", "r²SCAN+U single point, 3 runs (80 atoms, 192 k-points, spin-polarised): 13 to 46 min each on 32 vCPUs, summing to 96 min.", "Together these used 70 vCPU-hours.", "Its runs, timed or not, include those on the perfect crystal."]}}